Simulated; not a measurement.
{"formula": "HfZrSnN", "space_group": "P-6m2", "property": "optical response and colour of a metal", "method": {"name": "r²SCAN", "program": "dft", "known_error": "In our tests on 21 metals, its reflectance near 633 nm missed the measured one by 4 percentage points in the median, but by 19 to 28 in copper, TiN and AuAl₂, and in an earlier test by 38 in VN."}, "notes": ["The spectrum is that of independent particles, without local fields or spin–orbit coupling. The free electrons' damping isn't calculated, but taken as 0.1 eV. The transitions between bands are smeared by 0.1 eV, and their lifetimes, which would smooth peaks and dips, are left out.", "A reflectance is a flat surface's at normal incidence, and the colour is that of its mirror reflection in daylight. They and ε are means over polarisations. The film is free-standing and has that mean ε, and the sunlight is AM1.5G. The sphere is far smaller than the wavelength, and a value for a range is a mean over photon energy. The dip is the lowest clear local minimum from 390 to 750 nm, and its place is only rough.", "The lowest plasmon is taken as the first energy at which ε₁ rises through zero with an ε₂ under 2, or under 5 if that zero is sharp. The strongest peak of energy loss can lie far higher. Over 8 eV ε₁ often grazes zero, so the plasmon can be many eV wide, and another zero could have counted. Its energy hasn't been tested against measurement."], "values": {"unscreened_plasma_energy_of_free_electrons_eV": 5.49, "least_unscreened_plasma_energy_over_polarisations_eV": 3.36, "polarisation_of_plasmon_and_onset": "across c", "lowest_plasmon_eV": 15.59, "interband_onset_eV": null, "reflectance_percent": {"450 nm": 57, "550 nm": 54, "633 nm": 51, "650 nm": 51}, "permittivity_at_633_nm": {"ε1": 2.6, "ε2": 18}, "dip_in_reflectance": {"wavelength_nm": 630, "reflectance_percent": 51}, "interband_ε2": {"0.5 eV": 38, "0.75 eV": 42, "1 eV": 42, "1.25 eV": 22, "1.5 eV": 17, "2 eV": 18, "3 eV": 13, "5 eV": 8.7}, "colour_CIELAB": {"L*": 78, "a*": -1, "b*": -3, "C*": 3}, "sunlight_absorbed_by_an_opaque_piece_percent": 39, "daylight_through_a_10_nm_film_percent": 22, "width_of_hyperbolic_range_eV": 0.0, "absorption_of_a_small_sphere_in_water_um2_per_um3": {"400 to 700 nm": 15, "700 to 1350 nm": 5.5}, "mean_interband_ε2_from_800_to_2500_nm": 33}, "structure": {"cell": {"a": 3.281, "c": 14.555}, "sites": [["Hf", "2g", 0, 0, 0.3374], ["Zr", "2h", "1/3", "2/3", 0.1657], ["Sn", "1a", 0, 0, 0], ["Sn", "1d", "1/3", "2/3", 0.5], ["N", "2i", "2/3", "1/3", 0.2562]], "relaxed_in": "r²SCAN", "starting_structure": "a calculated one from the Open Quantum Materials Database"}, "ground_state": {"method": "r²SCAN", "program": "dft", "energy_above_hull_meV_per_atom": 97, "magnetic_order": "none"}, "notes_on_the_results": {"notes": ["The free electrons' plasma energy is 5.49 eV (6.3 across c and 3.4 along c). The plasmon is given for light polarised across c, where the crystal conducts best. That polarisation's ε₁ first rises through zero at 1.96 eV, but with an ε₂ of 17 that is too damped to count as a plasmon. The lowest zero that is sharp, or has little loss, is the plasmon at 15.59 eV.", "Up to 8 eV, the mean ε₂ of the transitions between bands has local peaks of 21 at 2.2 eV and 7.6 at 7.2 eV. For light polarised across c, the ε₂ of the transitions between bands is already over 1 at 0.3 eV, the lowest energy that is looked at, so no onset is given. A clear window, in which it stays under 1 just above the plasmon, is looked for only where the plasmon lies under 5 eV.", "The absorption of a small sphere of it in water has no strong, clear peak between 0.5 and 5 eV, but rises to 58 μm² per μm³ by 5 eV. The sphere's plasmon needs ε₁ near −3.5 and a small ε₂.", "From 3.76 eV to 5.30 eV, ε₁ is negative for one polarisation and positive for another, and that is the widest of several such stretches. But to count as hyperbolic it has to be larger in size than ε₂ in both, and no such range is 0.05 eV wide. Within that stretch it comes nearest at 4.12 eV, where ε is −2.7 + 9.2i across c and 2.5 + 9.2i along c."]}, "run_times": {"this_property": ["r²SCAN single point with independent-particle optics (8 atoms, 507 k-points, 120 bands, k·p interpolation between the k-points): 64 s on 4 vCPUs (AMD EPYC)."]}}